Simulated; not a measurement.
{"formula": "ScPO4", "space_group": "I4_1/amd", "property": "the phonon spectrum, its stability, and the vibrational entropy and zero-point energy", "method": {"name": "harmonic phonons, starting from the crystal as relaxed in r²SCAN", "program": "dft", "settings": {"functional": "PBEsol"}, "run_in": "PBEsol", "as_run": ["The crystal was first relaxed again in that method, from 10.49 to 10.44 Å³ per atom.", "The LO–TO splitting is from Born charges and ε∞ found by perturbation theory with PBEsol."], "by_quantity": ["standard entropy: PBEsol, harmonic, at 298 K, on the crystal relaxed again in that", "heat capacity: PBEsol, harmonic, at constant volume, at 298 K, on the crystal relaxed again in that", "highest phonon at Γ without LO–TO splitting: PBEsol, harmonic, on the crystal relaxed again in that"], "in_general": "Force constants come from frozen waves, after relaxing the crystal again if the functional is another, and the LO–TO splitting from Born charges. Anharmonicity is left out, so a structure that heat keeps stable can have imaginary modes. Soft modes depend strongly on the cell, and therefore on the functional. Nine in ten simple crystals' entropies lie within 6% of measured ones (76 tests; CRC Handbook; Robie and Hemingway, 1995). The DFT code gives the forces and Born charges. Our own scripts find the force constants and frequencies at the calculated wavevectors. phonopy interpolates between them, and the scripts sum over its modes."}, "notes": ["Harmonic phonons with PBEsol, by frozen waves at 4 distinct wavevectors, interpolated by phonopy from a superlattice that is at least 10 Å across. The crystal was first relaxed again in that method, from 10.49 to 10.44 Å³ per atom. The LO–TO splitting is from Born charges and ε∞ found by perturbation theory with PBEsol.", "Dispersion: every mode's frequency in cm⁻¹ along three lines from Γ, in the reciprocal axes of the conventional cell, up to the wave that doubles the primitive cell. A point with * is interpolated. At ζ = 0 the modes have the field of a long wave along that line."], "structure": {"origin_choice": 2, "cell": {"a": 6.591, "c": 5.793}, "sites": [["Sc", "4a", 0, 0.75, 0.125], ["P", "4b", 0, 0.25, 0.375], ["O", "16h", 0, 0.0698, 0.2065]], "relaxed_in": "r²SCAN", "starting_structure": "a measured one from the Crystallography Open Database"}, "values": {"has_no_imaginary_phonon_by_PBEsol": true, "lowest_optical_phonon_at_Γ_(negative_if_imaginary)_by_PBEsol_in_cm⁻¹": 117, "highest_phonon_at_Γ_without_the_LO_shift_by_PBEsol_in_cm⁻¹": 1060, "lowest_phonon_among_the_waves_that_double_the_cell_(negative_if_imaginary)_by_PBEsol_in_cm⁻¹": 110, "most_imaginary_phonon_(negative_or_0_if_there_is_none)_by_PBEsol_in_cm⁻¹": 0, "top_of_the_phonon_spectrum_by_PBEsol_in_cm⁻¹": 1177, "mean_phonon_frequency_by_PBEsol_in_cm⁻¹": 491, "ratio_of_the_lowest_phonon_gap's_upper_edge_to_its_lower_(1_if_there_is_no_gap)_by_PBEsol": 1.09, "zero-point_energy_by_PBEsol_in_meV_per_atom": 91.4, "vibrational_entropy_at_298_K_by_PBEsol_in_J/(K·mol_of_atoms)": 14.3, "harmonic_heat_capacity_at_298_K_by_PBEsol_in_J/(K·mol_of_atoms)": 16.3}, "notes_on_the_results": {"notes": ["Structure in PBEsol: {\"group\": \"I4_1/amd\", \"origin\": 2, \"cell\": {\"a\": 6.585, \"c\": 5.777}, \"sites\": [[\"Sc\", \"4a\", 0, 0.75, 0.125], [\"P\", \"4b\", 0, 0.25, 0.375], [\"O\", \"16h\", 0, 0.0692, 0.2046]]} Neighbours: Sc has 8 O (4 at 2.15 and 4 at 2.25 Å) [distorted ScO₈ triangular dodecahedron]. P has 4 O at 1.54 Å. O has 1 P at 1.54 Å and 2 Sc at 2.15 and 2.25 Å. The shortest Sc–Sc distance is 3.60 Å.", "Stability: no mode is imaginary at the wavevectors that were calculated, and the interpolation finds none between them, though it can miss a weak instability to a uniform strain.", "At Γ the optical modes are at 117, 178 (×2), 226 (×2), 239, 248, 269 (×2), 302, 319 (×2), 324, 340, 344 (×2), 408, 454, 477 (×2), 543, 561 (×2), 619, 637, 966 (×2), 972, 993, 1011 (×2), 1051 and 1060 cm⁻¹. That is without the field of a longitudinal wave, with which the highest is 1177 cm⁻¹. No mode elsewhere is higher.", "On the zone's boundary, where a wave doubles the cell, the lowest mode at each point is 110 cm⁻¹ at q = (0, 0, 1), 145 cm⁻¹ at q = (1/2, 0, 1/2) and 159 cm⁻¹ at q = (1/2, 1/2, 0). The softest has 39% of its kinetic energy on O, 39% on Sc and 21% on P, and moves the atoms mostly perpendicular to c. Sc moves furthest. Here q is in the reciprocal axes of the conventional cell.", "Branches, with each element's share of their kinetic energy: 26 from 0 to 569 cm⁻¹ (65% O, 23% Sc, 12% P); 2 from 619 to 661 cm⁻¹ (69% O, 28% P); 8 from 958 to 1177 cm⁻¹ (70% O, 30% P). The widest gap between them spans 297 cm⁻¹. The lowest gap runs from 569 to 619 cm⁻¹, and the frequency of its upper edge is 1.09 times that of its lower edge.", "The mean frequency is 491 cm⁻¹. By element it is 273 for Sc, 632 for P and 511 for O. At 298 K the root-mean-square displacement along one axis, averaged over all directions, is 0.063 Å for Sc, 0.057 Å for P and 0.079 Å for O.", "The zero-point energy is 91.4 meV per atom, and the vibrational free energy, with it, is 73 meV per atom at 298 K, 6 at 600 K and −135 at 1000 K. At 298 K the entropy is 14.3 and the heat capacity at constant volume 16.3 J/(K·mol of atoms), which is 65% of 3R. These leave out anharmonicity and thermal expansion.", "Along (ζ, 0, 0), ζ = 0: 0 (×3), 117, 178 (×2), 226 (×2), 239, 248, 269, 302, 319 (×2), 324, 328, 340, 344, 405, 408, 454, 477, 496, 543, 561 (×2), 619, 637, 966, 972, 993, 1011 (×2), 1051, 1060, 1106; ζ = 1/2*: 74, 123, 169, 184, 203, 214, 214, 229, 235, 245, 263, 285, 301, 307 (×2), 316, 334, 343, 346, 382, 482, 488, 509, 526, 541, 566, 631, 646, 963, 973, 983, 999, 1017, 1049, 1077, 1105; ζ = 1: 110 (×2), 190 (×2), 225 (×2), 229 (×2), 242 (×2), 245 (×2), 317 (×2), 323 (×2), 326 (×2), 343 (×2), 475 (×2), 506 (×2), 569 (×2), 634 (×2), 958 (×2), 975 (×2), 1025 (×2), 1107 (×2).", "Along (ζ, ζ, 0), ζ = 0: as above; ζ = 1/4*: 89, 100, 125, 145, 192, 201, 213, 236, 240, 251, 265, 289, 298, 302, 324, 331, 332, 341, 374, 394, 478, 495, 508, 531, 540, 558, 628, 639, 968, 972, 987, 1001, 1031, 1058, 1060, 1099; ζ = 1/2: 159 (×2), 174 (×2), 215 (×2), 221 (×2), 240 (×2), 265 (×2), 295 (×2), 313 (×2), 338 (×2), 362 (×2), 506 (×2), 515 (×2), 539 (×2), 639 (×2), 977 (×2), 982 (×2), 1062 (×2), 1071 (×2).", "Along (0, 0, ζ), ζ = 0: 0 (×3), 117, 178 (×2), 226 (×2), 239, 248, 269 (×2), 302, 319 (×2), 340, 344 (×2), 408, 454, 477 (×2), 494, 543, 561 (×2), 637, 643, 966 (×2), 972, 993, 1011 (×2), 1060, 1177; ζ = 1/2*: 128 (×2), 153, 165 (×2), 174 (×2), 245, 258, 262, 300 (×2), 312, 316, 317 (×2), 345 (×2), 377, 387, 476, 498 (×2), 516, 537 (×2), 639, 653, 973 (×2), 979, 982, 1005 (×2), 1046, 1170; ζ = 1: 110 (×2), 190 (×2), 225 (×2), 229 (×2), 242 (×2), 245 (×2), 317 (×2), 323 (×2), 326 (×2), 343 (×2), 475 (×2), 506 (×2), 569 (×2), 634 (×2), 958 (×2), 975 (×2), 1025 (×2), 1107 (×2)."]}, "run_times": {"this_calculation": ["PBEsol single point, 30 runs: from 3 s (12 atoms, 72 k-points) to 12 s (24 atoms, 4×4×4 k-mesh) on 4 vCPUs (AMD EPYC), summing to 4.9 min.", "PBEsol relaxation (12 atoms, 72 k-points, 6 steps): 4 s on 4 vCPUs (AMD EPYC).", "PBEsol single point with band energies, 3 runs (12 atoms, 72 k-points): from 3 s (bands at 32 k-points) to 5 s (bands at 60 k-points) on 4 vCPUs (AMD EPYC), summing to 12 s.", "PBEsol DFPT permittivity and Born charges with their ground state (12 atoms, 72 k-points, further k-points of its own for the field's response): 7 s on 4 vCPUs (AMD EPYC).", "phonopy, phonon spectrum and thermal properties from given force constants (12 atoms): 4 s on 4 vCPUs (AMD EPYC).", "phonopy, phonon dispersion from given force constants (12 atoms): 2 s on 4 vCPUs (AMD EPYC).", "Together these used 21 vCPU-minutes."]}}